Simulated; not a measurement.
{"formula": "Zr5FeRu4", "space_group": "P4/mmm", "property": "Bader charges", "method": {"name": "r²SCAN, with Bader's analysis of the density", "program": "our DFT code", "known_error": "In our tests on over 100 crystals, our DFT code's and VASP's mean charges of an element differed by 0.01 e in the median, and by about 0.3 e at most, in perchlorates, where our DFT code's match a calculation with all the electrons."}, "notes": ["Sites are numbered by element in the order of the structure's list, and are given only where an element's atoms differ by 0.05 e or more.", "A Bader charge is not an oxidation state: in a salt it's usually smaller, and in an alloy it also counts how the atoms share the space.", "Our own script averages the atoms' charges, and gives any maximum of the density on a bond between two like atoms of a non-metal or metalloid to those atoms.", "Electrons between the atoms, as in an electride, count as an atom's unless the density has a maximum there.", "The remaining notes are on the crystal's structure and ground state.", "r²SCAN puts the magnetic metals Cr, Fe and Co too low in energy beside many of their compounds, so one that has been made can seem unstable, most of all where that element is among its competing phases.", "r²SCAN can give a metal moments that are too large, or that the real one lacks, and can choose the wrong order."], "structure": {"cell": {"a": 3.249, "c": 16.21}, "sites": [["Zr", "1a", 0, 0, 0], ["Zr", "2g", 0, 0, 0.2021], ["Zr", "2g", 0, 0, 0.4037], ["Fe", "1d", 0.5, 0.5, 0.5], ["Ru", "2h", 0.5, 0.5, 0.1007], ["Ru", "2h", 0.5, 0.5, 0.3014]], "relaxed_in": "r²SCAN", "starting_structure": "a calculated one from the Alexandria database"}, "values": {"mean_charges_e": {"Zr": 1.49, "Fe": -1.21, "Ru": -1.56}, "charges_of_unlike_sites_e": {"Zr1": 1.56, "Zr2": 1.55, "Zr3": 1.4}, "mean_basin_volumes_Å3": {"Zr": 13.3, "Fe": 18.1, "Ru": 21.6}}, "ground_state": {"method": "r²SCAN", "program": "our DFT code", "energy_above_hull_meV_per_atom": 22, "magnetic_order": "antiferromagnetic"}, "run_times": {"this_property": ["Our DFT code, r²SCAN single point with Bader charges (20 atoms, 242 k-points, spin-polarised): 1.7 min on 16 vCPUs (AMD EPYC)."]}}